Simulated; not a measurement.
{"formula": "Ba2(C3O3N3)(OCN)", "space_group": "P-1", "property": "relaxed structure and formation energy", "method": {"name": "r²SCAN", "program": "dft", "known_error": "On compounds other than oxides and halides in our tests, it missed measured formation enthalpies by 0.06 eV per atom and volumes by 1.6% on average. Its competing phases and elements may have used any of our builds. Put on one zero, their energies agreed within 0.13 meV per atom in nine of ten, but about one magnetic run in fifty ended in another state."}, "notes": ["The hull is built from a list of measured and predicted phases of these elements, in the same method. Most of those were relaxed by a learned potential and then loosely by DFT, which in a few left the potential's cell as it was.", "A label such as Ba1 counts that element's sites, in the structure's order.", "The formation energy is relative to bcc Ba, graphite, O₂ molecules and N₂ molecules.", "A real form can lie above another if it is made at high pressure or temperature. DFT can also misrank two forms, as r²SCAN puts rutile above anatase, and hcp Co above bcc.", "The gap in r²SCAN is typically 20 to 30% too narrow, by our tests."], "values": {"formation_energy_eV_per_atom": -1.338, "energy_above_hull_meV_per_atom": 28, "cohesive_energy_eV_per_atom": 5.98, "band_gap_eV": 4.85, "gap_is_direct": false, "least_direct_gap_eV": 4.87, "density_g_per_cm3": 3.82, "volume_Å3_per_atom": 13.75, "magnetic_order": "none", "dimensions_of_bonding": 3, "is_polar": false, "nearest_neighbours_Å": {"C–N": 1.18, "C–O": 1.22, "Ba–O": 2.7}, "neighbours": {"Ba1": "6 O at 2.74 to 3.00 Å and 3 N (1 at 2.89, 1 at 2.95 and 1 at 2.98 Å) [2 more N at 3.72 to 3.76 Å]", "Ba2": "6 O at 2.70 to 3.08 Å and 3 N (1 at 2.88, 1 at 2.90 and 1 at 3.03 Å)", "C1": "1 N at 1.18 Å and 1 O at 1.22 Å (N–C–O 178°)", "C2, C3 and C4": "1 O at 1.28 to 1.29 Å and 2 N at 1.35 to 1.36 Å", "O1, O2, O3 and O4": "1 C at 1.22 to 1.29 Å and 3 Ba at 2.70 to 3.08 Å", "N1": "2 C at 1.35 and 1.36 Å (117° apart) and 2 Ba at 2.98 and 3.03 Å", "N2": "1 C at 1.18 Å and 2 Ba at 2.88 and 2.90 Å", "N3 and N4": "2 C at 1.35 Å (115 to 116° apart) and 1 Ba at 2.89 to 2.95 Å"}, "shortest_distances_of_other_pairs_Å": {"Ba–C": 3.21, "Ba–Ba": 3.83}, "lowest_mixture_of_other_formulas": [{"formula": "BaCO3", "space_group": "Pnma", "share_of_atoms": 0.476, "formation_energy_eV_per_atom": -2.45, "structure_is_from": "the Materials Project"}, {"formula": "N2", "space_group": "Pa-3", "share_of_atoms": 0.191, "formation_energy_eV_per_atom": -0.016, "structure_is_from": "the Materials Project"}, {"formula": "BaCN2", "space_group": "I4/mcm", "share_of_atoms": 0.191, "formation_energy_eV_per_atom": -0.941, "structure_is_from": "our own calculations"}, {"formula": "C", "share_of_atoms": 0.143}], "energy_above_that_mixture_meV_per_atom": 11}, "measured": ["Measured at an unlisted temperature: a = 7.074 Å, b = 7.088 Å, c = 9.068 Å, α = 82.15°, β = 75.30° and γ = 60.69° (Tang et al., Dalton Transactions, 2019; COD 7700986). The relaxed volume is 0.4% larger. In the measured cell, the relaxed fractional coordinates put every atom within 0.28 Å of its measured place. One C atom's nearest O in the measured crystal lies at 1.18 Å, and in the relaxed one those two lie 1.22 Å apart. Either the calculation or the measurement may be at fault, since published coordinates are often much less sure than the cell.", "Measured: volume 13.70 Å³/atom (293 K, diffraction)."], "structure": {"cell": {"a": 6.937, "b": 7.123, "c": 9.141, "alpha": 83.25, "beta": 76.47, "gamma": 61.22}, "sites": [["Ba", "2i", 0.1203, 0.1906, 0.1268], ["Ba", "2i", 0.2399, 0.2156, 0.6227], ["C", "2i", 0.2063, 0.756, 0.5086], ["C", "2i", 0.2271, 0.6935, 0.1537], ["C", "2i", 0.4019, 0.4278, 0.8505], ["C", "2i", 0.4416, 0.3498, 0.2349], ["O", "2i", 0.0345, 0.8471, 0.1361], ["O", "2i", 0.1012, 0.6571, 0.5556], ["O", "2i", 0.2299, 0.3941, 0.8734], ["O", "2i", 0.4526, 0.17, 0.285], ["N", "2i", 0.2366, 0.5074, 0.2138], ["N", "2i", 0.3023, 0.8568, 0.4616], ["N", "2i", 0.3743, 0.6213, 0.7944], ["N", "2i", 0.4055, 0.7314, 0.1167]], "relaxed_in": "r²SCAN", "before_relaxation": {"source": "a measured one from the Crystallography Open Database", "space_group": "P-1", "cell": {"a": 7.074, "b": 7.088, "c": 9.068, "alpha": 82.15, "beta": 75.3, "gamma": 60.69}, "sites": [["Ba", "2i", 0.1244, 0.1831, 0.1165], ["Ba", "2i", 0.2273, 0.2332, 0.6196], ["C", "2i", 0.2191, 0.7588, 0.5112], ["C", "2i", 0.2348, 0.6794, 0.157], ["C", "2i", 0.4015, 0.4396, 0.8447], ["C", "2i", 0.4535, 0.3244, 0.2228], ["O", "2i", 0.0437, 0.8345, 0.1404], ["O", "2i", 0.0984, 0.6829, 0.5474], ["O", "2i", 0.2338, 0.4034, 0.8646], ["O", "2i", 0.4692, 0.1396, 0.2666], ["N", "2i", 0.2493, 0.4847, 0.2049], ["N", "2i", 0.3374, 0.8417, 0.4755], ["N", "2i", 0.3673, 0.6412, 0.8016], ["N", "2i", 0.4043, 0.7249, 0.1315]]}}, "notes_on_the_results": {"notes": ["DFT reaches this structure both by itself and after a learned potential has taken the relaxation's first steps. No distortion of lower symmetry was looked for, except any that an order of spins or orbitals brings, so the crystal may be unstable against one.", "Through its 6 O and 3 N, Ba1 shares a face with 1 Ba, edges with 4 Ba, and corners with 2 Ba. Through its 6 O and 3 N, Ba2 shares faces with 2 Ba, edges with 3 Ba, and corners with 2 Ba. That count leaves out C.", "The crystal lies 28 meV per atom above another structure of this formula, one from the Materials Project in space group R-3c. That structure has a formation energy of −1.366 eV per atom and 14.1 Å³ per atom, and is listed with 42 atoms in its primitive cell. On its own mesh of k-points, that structure's gap is 5.1 eV in r²SCAN. The Materials Project or the COD lists a sample in that space group.", "No moments survive from a start with parallel spins.", "The band gap is indirect, from Γ to a point near k = (0.26, 0.14, 0.14). At their nearest, the two edges' k-points lie 0.24 Å⁻¹ apart. The least direct gap lies at a point near k = (0.19, 0.08, 0.1). Here k is in the reciprocal axes of the conventional cell."]}, "run_times": {"relaxation_and_ground_state": ["The learned potential PET-MAD, first guess at the structure, which DFT may not use (28 atoms): 16 s on 4 vCPUs (AMD EPYC).", "r²SCAN single point, 3 runs (28 atoms): from 12 s (40 k-points, spin-polarised) to 24 s (120 k-points) on 16 vCPUs (AMD EPYC), summing to 52 s.", "r²SCAN relaxation, 2 runs (28 atoms): 8 s (18 k-points, 7 steps) and 18 s (40 k-points, 6 steps) on 16 vCPUs (AMD EPYC).", "r²SCAN single point with band energies, 3 runs (28 atoms, 40 k-points): from 11 s (bands at 15 k-points) to 19 s (bands at 104 k-points) on 16 vCPUs (AMD EPYC), summing to 42 s.", "Together these used 33 vCPU-minutes."]}}